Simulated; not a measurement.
{"formula": "C13H11ClCuN3", "space_group": "Cmc2_1", "property": "doping limits", "method": {"name": "r²SCAN+rVV10 supercells of the charged native defects, at one k-point, corrected for their size, and set against HSE06's band edges", "program": "VASP 6.6.1, with our DFT code for the band edges and the permittivity, and pydefect 0.10.1 for the correction", "known_error": "Where two crystals' limits differed by 0.75 eV or more, the one with the lower value had reached the higher measured carrier density in 26 of 26 p-type pairs, mostly against three oxides, and 36 of 47 n-type ones, and in wide gaps the limits can be too hopeful by 0.7 eV or more."}, "notes": ["A limit is the Fermi level at which the first of these native defects costs nothing, and says nothing of whether a dopant dissolves or is shallow. The growth may be as rich in Cl as the element is at 0 K, and isn't limited by the hot gas.", "The remaining notes are on the crystal's structure and ground state.", "r²SCAN binds monovalent Cu in halides too weakly against divalent Cu and the metal, by 0.3 to 0.5 eV for each Cu atom in our tests against measurement. So it makes the real CuCl, CuBr and CuI unstable, and halides with less Cu too stable.", "r²SCAN+rVV10 puts Cu's and Ag's filled d levels too high, so such a compound's gap is typically 0.6 to 1.1 eV too narrow, and can close."], "caution": "Some of these results are doubtful; see the notes after them.", "values": {"host_band_gap_eV": 2.47, "p_type_limit_above_valence_band_eV": 0.85, "n_type_limit_below_conduction_band_eV": 0.56, "growth_for_these_limits": "the only one that competing phases leave", "are_only_lower_bounds": true}, "structure": {"cell": {"a": 13.833, "b": 11.519, "c": 7.121}, "sites": [["Cu", "4a", 0, 0.1105, 0.0022], ["C", "4a", 0, 0.4906, 0.2332], ["C", "8b", 0.0852, 0.3202, 0.1176], ["C", "8b", 0.0874, 0.4351, 0.196], ["C", "8b", 0.1724, 0.263, 0.0785], ["C", "8b", 0.1789, 0.4867, 0.2321], ["C", "8b", 0.2371, 0.0699, 0.6915], ["C", "8b", 0.2392, 0.1837, 0.6115], ["N", "4a", 0, 0.2661, 0.0797], ["N", "8b", 0.1537, 0.2384, 0.5751], ["H", "4a", 0, 0.4219, 0.7903], ["H", "8b", 0.0964, 0.1861, 0.5489], ["H", "8b", 0.157, 0.3093, 0.4917], ["H", "8b", 0.1699, 0.1766, 0.0172], ["H", "8b", 0.1676, 0.0297, 0.7197], ["H", "8b", 0.1805, 0.4268, 0.7925], ["Cl", "4a", 0, 0.054, 0.3749]], "relaxed_in": "r²SCAN+rVV10", "starting_structure": "a measured one from the Crystallography Open Database"}, "ground_state": {"method": "r²SCAN+rVV10", "program": "our DFT code", "energy_above_hull_meV_per_atom": 166, "magnetic_order": "none"}, "notes_on_the_results": {"notes": ["The limits are from vacancies of Cu, C, N, H and Cl; the vacancy of a whole C₁₃N₃H₁₁ group; interstitial Cu, C, N, H and Cl; the antisites Cu on C, Cu on N, Cu on H, Cu on Cl, C on Cu, C on N, C on H, C on Cl, N on Cu, N on C, N on H, N on Cl, H on Cu, H on C, H on N, H on Cl, Cl on Cu, Cl on C, Cl on N and Cl on H. Of the sites of C and H, only three each were calculated. Net charges are in brackets, with any spin. The elements' usual charges are no guide here, so each is taken with its electrons paired at growing charges of both signs, up to one that is too great for it, and beyond 4 only as far as its ions' full charges lead. Unpaired electrons are tried where one of those states has a level for them. A listed state needn't be the defect's stable one anywhere in the gap, and at a high charge may include carriers that the host traps beside it. A defect that rebuilds its bonds in a way that wasn't calculated may cost less, which would make a limit too hopeful. No group was calculated as an interstitial. The supercell has 116 atoms, and its images lie 11.5 Å apart. There, at one mean-value k-point, away from Γ, VASP relaxed 479 defect structures with PBEsol, and then, with r²SCAN+rVV10, each defect's best at each charge that it held. A relaxation stops, often at its first step in the second functional, once it is predicted to gain under 4 meV more in the first or 8 meV in the second, and that gain is counted. One that runs out of steps may have up to 50 meV left. The size correction (after Kumagai and Oba) uses a static permittivity of 3.7 to 7.7 by axis.", "Aligned by the mean electrostatic potential, HSE06's valence-band top lies 0.72 eV below r²SCAN+rVV10's, and its conduction-band bottom 0.25 eV above r²SCAN+rVV10's, whose gap is 1.51 eV with the supercell's settings. HSE06 can make a gap this wide too narrow, and both limits too hopeful. In our tests the limits were up to 0.7 eV too hopeful in main-group oxides and nitrides, and the gaps fell shortest in salts, while those of titanates and a tantalate were about right. The chemical potentials are bounded by the crystal's competing phases, calculated in our DFT code with r²SCAN+rVV10 at 0 K, and by H₂ and N₂ at 1000 K and 1 bar, with free energies from CODATA and the NIST-JANAF tables. Any lower form of its own formula is ignored. These energies put the crystal 166 meV per atom above its competing phases of other formulas, so it is taken as level with them, which narrows the chemical potentials' range or fixes them. No growth is in equilibrium with so unstable a crystal. Its own atoms' chemical potentials are on average 0.17 eV higher than those that are used, and one element's may be many times that, which could shift a limit either way.", "p-type limit: 0.85 eV, counted from the valence-band top into the gap. With the Fermi level there, N on C (+) costs nothing. This is with chemical potentials, counted from the elements at 0 K, of 0.00 eV for Cu, 0.00 eV for C, −0.49 eV for N, −0.32 eV for H and −2.46 eV for Cl, in equilibrium with elemental C, elemental Cu, solid CH₄ from the Materials Project, solid NH₃ from the Materials Project and solid NH₄Cl from the Materials Project. By these energies the crystal can't form from H₂ and N₂ at 1000 K and 1 bar (−0.71 eV for H and −1.03 eV for N).", "In that growth, with the Fermi level at the valence-band top, the formation energies, in the order in which the donors would pin it, are −0.85 eV for N on C (+), −0.62 eV for interstitial H (+), −0.09 eV for the Cl vacancy (+), 0.98 eV for the N vacancy (+), 2.23 eV for Cu on N (2+), 1.58 eV for Cu on N (+, spin 1/2), 1.63 eV for Cu on H (+, spin 1/2), 1.75 eV for Cu on Cl (+, spin 1/2), 2.17 eV for H on C (+), 4.76 eV for Cl on N (2+), 2.87 eV for interstitial N (+), 2.91 eV for Cu on C (+), 3.52 eV for C on Cl (+), 3.68 eV for C on Cu (+), 4.66 eV for C on H (+), 4.72 eV for Cl on N (+, spin 1/2) and 4.95 eV for Cl on C (+). Where a defect costs more at a greater charge, by these energies it never takes that charge with the Fermi level in the gap. For interstitial Cu (+), interstitial C (2+), a lower form of interstitial N (+), interstitial Cl (+), a lower form of Cu on C (+), Cu on C (3+), a lower form of C on H (+), a lower form of H on C (+), a lower form of Cl on C (+) and a lower form of Cl on N (2+) there is only a rough estimate from PBEsol, by which each would pin the Fermi level later. N on C (+) has 1 H at 1.02 Å, where C had 1 H at 1.09 Å.", "n-type limit: 0.56 eV, counted from the conduction-band bottom into the gap. With the Fermi level there, the Cu vacancy (−) costs nothing. This is in the same growth.", "In that growth, with the Fermi level at the conduction-band bottom, the formation energies, in the order in which the acceptors would pin it, are −0.56 eV for the Cu vacancy (−), 0.62 eV for C on N (−), 0.72 eV for the H vacancy (−), 0.85 eV for H on C (−), 1.06 eV for N on C (−), 1.10 eV for interstitial H (−), 2.22 eV for Cu on H (2−), 2.71 eV for the C vacancy (2−), 1.45 eV for Cu on H (−, spin 1/2), 1.48 eV for interstitial Cl (−), 4.12 eV for Cu on C (2−, spin 1/2), 4.34 eV for interstitial C (2−), 2.21 eV for the C vacancy (−, spin 1/2), 2.68 eV for N on H (−, spin 1/2), 2.77 eV for interstitial N (−), 3.16 eV for Cl on C (−), 3.34 eV for C on H (−), 3.67 eV for Cu on C (−), 3.77 eV for C on Cu (−, spin 1) and 4.14 eV for C on Cl (−, spin 1). Where a defect costs more at a greater charge, by these energies it never takes that charge with the Fermi level in the gap. For the N vacancy (−), interstitial Cu (−), a lower form of interstitial C (2−), interstitial C (−), a lower form of interstitial H (−), a lower form of Cu on C (−), Cu on N (2−), C on H (3−), C on H (5−), N on Cu (2−), N on Cl (2−), H on N (2−), Cl on C (3−), Cl on N (2−) and Cl on N (−) there is only a rough estimate from PBEsol, by which each would pin the Fermi level later. Around the Cu vacancy (−), its nearest N (at first 1.87 Å away) moves by under 0.05 Å on average, and its nearest Cl (at first 2.10 Å away) moves about 0.1 Å inwards.", "The Cu vacancy (+), the C vacancy (2+), the C vacancy (+), the N vacancy (3+), the N vacancy (2+), the H vacancy (+), the Cl vacancy (3+), the Cl vacancy (2+), the C₁₃N₃H₁₁ vacancy (2+), the C₁₃N₃H₁₁ vacancy (+), interstitial Cu (3+), interstitial Cu (2+), interstitial C (4+), interstitial C (3+), interstitial N (3+), interstitial N (2+), interstitial H (3+), interstitial H (2+), interstitial Cl (3+), interstitial Cl (2+), Cu on C (5+), Cu on C (4+), Cu on N (4+), Cu on N (3+), Cu on H (2+), Cu on Cl (2+), C on Cu (3+), C on Cu (2+), C on N (+), C on N (3+), C on H (3+), C on H (2+), C on Cl (3+), C on Cl (2+), N on Cu (2+), N on Cu (+), N on C (3+), N on C (2+), N on H (2+), N on H (+), N on Cl (2+), N on Cl (+), H on Cu (2+), H on Cu (+), H on C (3+), H on C (2+), H on N (2+), H on N (+), H on Cl (2+), H on Cl (+), Cl on Cu (2+), Cl on Cu (+), Cl on C (3+), Cl on N (4+), Cl on N (3+), Cl on H (2+) and Cl on H (+) are left out, since each doesn't hold that charge here, and takes electrons from the valence band or from distant atoms. The Cu vacancy (3−), the Cu vacancy (2−), the C vacancy (4−), the C vacancy (3−), the N vacancy (3−), the N vacancy (2−), the H vacancy (3−), the H vacancy (2−), the Cl vacancy (−), the C₁₃N₃H₁₁ vacancy (2−), the C₁₃N₃H₁₁ vacancy (−), interstitial Cu (3−), interstitial Cu (2−), interstitial C (4−), interstitial N (3−), interstitial H (3−), interstitial H (2−), interstitial Cl (3−), interstitial Cl (2−), Cu on C (3−), Cu on N (4−), Cu on N (3−), Cu on H (4−), Cu on H (3−), Cu on Cl (2−), Cu on Cl (−), C on Cu (3−), C on Cu (2−), C on N (3−), C on N (2−), C on Cl (3−), C on Cl (2−), N on Cu (4−), N on Cu (3−), N on C (3−), N on C (2−), N on H (2−), N on H (4−), N on H (3−), N on Cl (4−), N on Cl (3−), H on Cu (2−), H on Cu (−), H on C (3−), H on C (2−), H on N (4−), H on N (3−), H on Cl (2−), H on Cl (−), Cl on Cu (2−), Cl on Cu (−), Cl on N (4−), Cl on N (3−), Cl on H (2−) and Cl on H (−) are left out, since each doesn't hold that charge here, and gives electrons to the conduction band or to distant atoms. C on N (2+), Cl on C (2+), interstitial C (3−) and interstitial N (2−) are left out, since each gave no energy, so a limit may in truth lie deeper in the gap. Whether a defect holds a charge was tested only in PBEsol or r²SCAN, so a state that is left out might be held with the Fermi level between r²SCAN's band edge and HSE06's. One of the runs for each of C on H (3+) and interstitial N (3−) gave no usable energy, so a cheaper form may have been missed. A hole or an electron in a wide orbital that is made of a band's own states is taken to move with that band's edge from r²SCAN to HSE06. The formation energies above include that change, which is 0.72 eV for Cu on H (+, spin 1/2), 1.44 eV for C on H (+), 0.50 eV for interstitial C (2−), 0.25 eV for Cu on C (2−, spin 1/2), 0.50 eV for Cu on H (2−), 0.25 eV for Cu on H (−, spin 1/2), 0.25 eV for C on Cl (−, spin 1), 0.50 eV for N on C (−) and 0.25 eV for N on H (−, spin 1/2).", "The remaining notes are on the crystal's structure and ground state.", "Its volume ends 5% smaller than in the measured structure from which it began. The calculation leaves out thermal and zero-point expansion."]}, "run_times": {"this_property": ["Our DFT code, r²SCAN single point (58 atoms, 16 k-points): 22 s on 4 vCPUs (AMD EPYC).", "Our DFT code, r²SCAN single point (58 atoms, 64 k-points): 21 s on 16 vCPUs (AMD EPYC).", "Our DFT code, r²SCAN single point with band energies, 2 runs (58 atoms, 16 k-points): 21 s (bands at 23 k-points) and 37 s (bands at 47 k-points) on 16 vCPUs (AMD EPYC).", "Our DFT code, HSE06 single point with band energies (58 atoms, 36 k-points, bands at 3 k-points): 4.4 min on 32 vCPUs (Intel Xeon).", "Our DFT code, r²SCAN single point with band energies (58 atoms, 36 k-points, bands at 4 k-points): 17 s on 16 vCPUs (Intel Xeon).", "Our DFT code, r²SCAN DFPT Γ-point phonons, permittivity and Born charges with their ground state (58 atoms, 32 k-points, further k-points of its own for the field's response): 3.2 min on 16 vCPUs (Intel Xeon).", "pydefect, finite-size charge corrections, 526 runs: 2 to 4 s each on 4 vCPUs, summing to 19 min.", "Its runs, timed or not, include those on the perfect crystal, and any on an element, but not those behind its hull of competing phases."]}}